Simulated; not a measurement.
{"formula": "CaSbTe2", "space_group": "P4/mmm", "property": "relaxed structure and formation energy", "method": {"name": "r²SCAN+rVV10", "program": "dft"}, "notes": ["A learned potential took the relaxation's first steps, and DFT finished it. No distortion of lower symmetry was looked for, except any that an order of spins or orbitals brings, so the crystal may be unstable against one.", "The values with spin–orbit coupling rest on a further run, with no atom moved. All the others leave it out.", "The hull is built from a list of measured and predicted phases of these elements, in the same method. Most of those were relaxed by a learned potential and then loosely by DFT, which in a few left the potential's cell as it was.", "The states at the Fermi level are averaged over about 0.1 eV.", "A label such as Te1 counts that element's sites, in the structure's order.", "The formation energy is relative to fcc Ca, rhombohedral Sb and trigonal Te.", "Our list of phases has no other structure of this formula, so none was compared."], "structure": {"cell": {"a": 4.462, "c": 6.36}, "sites": [["Ca", "1a", 0, 0, 0], ["Sb", "1d", 0.5, 0.5, 0.5], ["Te", "1b", 0, 0, 0.5], ["Te", "1c", 0.5, 0.5, 0]], "relaxed_in": "r²SCAN+rVV10", "before_relaxation": {"source": "a calculated one from the Alexandria database", "space_group": "P4/mmm", "cell": {"a": 4.502, "c": 6.411}, "sites": [["Ca", "1a", 0, 0, 0], ["Sb", "1d", 0.5, 0.5, 0.5], ["Te", "1b", 0, 0, 0.5], ["Te", "1c", 0.5, 0.5, 0]]}}, "values": {"formation_energy_eV_per_atom": -0.912, "energy_above_hull_meV_per_atom": 105, "cohesive_energy_eV_per_atom": 3.42, "band_gap_eV": 0.0, "states_at_fermi_level_per_eV_per_atom": 0.34, "unenhanced_sommerfeld_coefficient_mJ_per_K2_per_mol_of_atoms": 0.8, "density_g_per_cm3": 5.47, "volume_Å3_per_atom": 31.65, "magnetic_order": "none", "formation_energy_with_spin_orbit_eV_per_atom": -0.907, "band_gap_with_spin_orbit_eV": 0.0, "states_at_fermi_level_with_spin_orbit_per_eV_per_atom": 0.34, "dimensions_of_bonding": 3, "is_polar": false, "nearest_neighbours_Å": {"Ca–Te": 3.15, "Sb–Te": 3.15}, "neighbours": {"Ca": "6 Te (4 at 3.15 and 2 at 3.18 Å) [CaTe₆ octahedron]", "Sb": "6 Te (4 at 3.15 and 2 at 3.18 Å) [SbTe₆ octahedron]", "Te1": "4 Sb at 3.15 Å and 2 Ca at 3.18 Å", "Te2": "4 Ca at 3.15 Å and 2 Sb at 3.18 Å"}, "lowest_mixture_of_other_formulas": [{"formula": "CaTe", "space_group": "Fm-3m", "share_of_atoms": 0.5, "formation_energy_eV_per_atom": -1.927, "structure_is_from": "the Materials Project"}, {"formula": "Sb8Te9", "space_group": "R-3m", "share_of_atoms": 0.472, "formation_energy_eV_per_atom": -0.115}, {"formula": "Sb", "share_of_atoms": 0.028}], "energy_above_that_mixture_meV_per_atom": 105}, "notes_on_the_results": {"notes": ["Through its 6 Te, Ca shares edges with 4 Ca and 8 Sb, and corners with 6 Ca (Ca–Te–Ca 180°). Through its 6 Te, Sb shares edges with 8 Ca and 4 Sb, and corners with 6 Sb (Sb–Te–Sb 180°).", "No lower state came from starting with parallel or opposed spins. The first, coarse run had moments, which died in the relaxation."], "on_the_method": {"known_error": "On compounds with a large volume per atom in our tests, it missed measured formation enthalpies by 0.06 eV per atom and volumes by 1.7% on average. Its competing phases and elements may have used any of our builds. Put on one zero, their energies agreed within 0.13 meV per atom in nine of ten, but about one magnetic run in fifty ended in another state."}}, "run_times": {"relaxation_and_ground_state": ["The learned potential PET-MAD, first guess at the structure, which DFT may not use (4 atoms): 13 s on 4 vCPUs (AMD EPYC).", "r²SCAN+rVV10 single point, 8 runs: from 7 s (4 atoms, 256 k-points, light settings) to 35 s (8 atoms, 128 k-points, spin-polarised, light settings) on 4 vCPUs (Intel Xeon), summing to 2.0 min.", "r²SCAN+rVV10 relaxation, 3 runs (4 atoms, 4 steps): from 7 s (294 k-points, spin-polarised) to 10 s (1,694 k-points) on 16 vCPUs (AMD EPYC), summing to 25 s.", "r²SCAN+rVV10 single point with band energies (4 atoms, 384 k-points, bands at 186 k-points): 21 s on 4 vCPUs (Intel Xeon).", "r²SCAN+rVV10 single point with density of states (4 atoms, 1,521 k-points): 29 s on 4 vCPUs (Intel Xeon).", "r²SCAN+rVV10+SOC single point with density of states (4 atoms, 1,521 k-points): 20 s on 16 vCPUs (Intel Xeon).", "Together these used 24 vCPU-minutes."]}}